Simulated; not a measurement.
{"formula": "Y2AgAu", "space_group": "P4/mmm", "property": "plasma frequency and Fermi velocity", "method": {"name": "r²SCAN", "program": "The DFT code and BoltzTraP2 26.3.1", "known_error": "In our tests on 28 metals, its plasma frequencies missed the measured ones by 13% in the median and were mostly too high, most of all in the magnets Fe and FeSn, at 1.7 and 2.6 times the measured."}, "notes": ["BoltzTraP2 interpolated the bands from 210 irreducible k-points. The sums over the Fermi surface are at 300 K, without spin–orbit coupling. The plasma frequency is Drude's, unscreened. All electrons are taken to have one mean free path λ, which isn't calculated. Correlations that make electrons heavier are left out."], "structure": {"cell": {"a": 5.091, "c": 3.603}, "sites": [["Y", "2e", 0, 0.5, 0.5], ["Ag", "1a", 0, 0, 0], ["Au", "1c", 0.5, 0.5, 0]], "relaxed_in": "r²SCAN", "starting_structure": "a calculated one from the Alexandria database"}, "values": {"plasma_frequency_eV": 4.95, "rms_fermi_velocity_1e5_m_per_s": 6.19, "resistivity_times_mean_free_path_1e-16_ohm_m2": 13.1, "lowest_plasma_frequency_eV": 4.81, "highest_plasma_frequency_eV": 5.23, "resistivity_times_mean_free_path_along_best_axis_1e-16_ohm_m2": 11.9, "resistivity_times_mean_free_path_along_worst_axis_1e-16_ohm_m2": 13.8}, "ground_state": {"method": "r²SCAN", "program": "dft", "energy_above_hull_meV_per_atom": 12, "magnetic_order": "none"}, "notes_on_the_results": {"notes": ["The plasma frequency is 4.81 eV in the ab plane and 5.23 along c, with a root mean square of 4.95. On their own k-mesh, these sums have 0.57 states per eV and atom at the Fermi level.", "The resistivity times λ is 13.8 × 10⁻¹⁶ Ω m² in the ab plane and 11.9 along c, with a harmonic mean of 13.1."]}, "run_times": {"this_property": ["r²SCAN single point with band energies, 3 runs (4 atoms, 448 k-points): from 9 s (bands at 90 k-points) to 20 s (bands at 320 k-points) on 4 vCPUs (Intel Xeon), summing to 41 s.", "BoltzTraP2, band interpolation and Boltzmann transport, 2 runs (4 atoms, 4 bands): 12 s (210 irreducible k-points) and 13 s (90 irreducible k-points) on 4 vCPUs (Intel Xeon).", "Together these used 4.4 vCPU-minutes."]}}